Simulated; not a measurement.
{"formula": "NaMoF4", "space_group": "P2_1/c", "property": "magnetic ordering temperature, exchange couplings and magnons", "method": {"name": "r²SCAN+U (U = 2.7 eV on Mo) fit to collinear orders' energies, with a classical Monte Carlo", "program": "The DFT code and UppASD 6.0.2", "known_error": "On oxides and fluorides with a U it was mostly too low, and came within a quarter of the measured ordering temperature for 7 of 9 in our first test but only 1 of 11 in a second, where it gave 0.1 to 2 times the measured one, and it was far too high for a ferromagnetic iodide."}, "notes": ["The couplings are from the energies of collinear orders, with the relaxed crystal held. 16 runs were made, in cells of up to 48 atoms. The k-meshes have 16 to 32 points.", "The magnons are from linear spin-wave theory without anisotropy.", "The Curie–Weiss temperature is much rougher than an ordering temperature, and can have the wrong sign where couplings compete.", "A coupling's neighbours are the number of such pairs that an atom of its first site has, on average.", "With the same couplings, quantum spins S would have mean-field and Curie–Weiss temperatures (S + 1)/S times as large as these classical ones.", "With a U the couplings and magnons may still be too strong. Classical spins order too low, which can hide that in the temperature.", "The remaining notes are on the crystal's structure and ground state.", "The gap in r²SCAN+U may be too narrow, but a U on Mo or W can also open a gap in a crystal that is really a metal.", "r²SCAN+U can choose the wrong magnetic order, or give one to a crystal that really has none."], "caution": "The crystal's structure or ground state is in some doubt; see the notes after the results.", "structure": {"cell": {"a": 7.949, "b": 5.56, "c": 7.712, "beta": 99.43}, "sites": [["Na", "4e", 0.1533, 0.2412, 0.3565], ["Mo", "4e", 0.3293, 0.7453, 0.1938], ["F", "4e", 0.1051, 0.5762, 0.192], ["F", "4e", 0.2106, 0.0504, 0.1043], ["F", "4e", 0.3264, 0.6041, 0.9419], ["F", "4e", 0.4354, 0.0796, 0.805]], "relaxed_in": "r²SCAN+U (U = 2.7 eV on Mo)", "starting_structure": "a guess, made by putting other elements into another crystal's structure, and relaxing or resizing it with learned potentials"}, "values": {"neel_temperature_K": 4.3, "mean_field_temperature_K": 7.8, "curie_weiss_temperature_K": -0.46, "model_keeps_the_order": true, "magnon_bandwidth_meV": 2.0, "fastest_magnon_speed_km_per_s": 0.38, "slowest_magnon_speed_km_per_s": 0.13, "mean_spins_with_what_they_induce_μB": {"Mo": 3.0}, "chief_couplings": [{"pair": "Mo–Mo", "distance_Å": 3.86, "neighbours": 2, "spins": "parallel", "J_meV": 0.44}, {"pair": "Mo–Mo", "distance_Å": 3.88, "neighbours": 2, "spins": "opposed", "J_meV": -0.53}, {"pair": "Mo–Mo", "distance_Å": 5.19, "neighbours": 1, "spins": "opposed", "J_meV": 0.01}, {"pair": "Mo–Mo", "distance_Å": 5.56, "neighbours": 2, "spins": "parallel", "J_meV": 0.03}, {"pair": "Mo–Mo", "distance_Å": 6.11, "neighbours": 2, "spins": "opposed", "J_meV": -0.01}]}, "ground_state": {"method": "r²SCAN+U", "program": "dft", "energy_above_hull_meV_per_atom": 0, "magnetic_order": "antiferromagnetic"}, "notes_on_the_results": {"notes": ["They are fitted to E = −Σ J e·e over pairs of unit vectors, so a positive J favours parallel spins. There are 8 couplings, out to 6.1 Å, which take in those of longer bonds. Of the couplings, 3 are too small to tell from none, and taken as none. The fit misses the energies by 0.01 meV per spin, where those energies span 2.0 meV per spin.", "All of one atom's couplings add up to: Mo +2.03 meV. In such a sum each counts as positive where it favours this order. In the model, parallel spins lie 1.1 meV per spin above this order, with the structure held.", "In the model this order is stable against every small turn, so no spiral, canting or other order lies lower.", "The remaining notes are on the crystal's structure and ground state.", "The crystal's relaxation moved far from the starting structure."]}, "run_times": {"this_property": ["r²SCAN+U single point, 16 runs (spin-polarised): from 12 s (24 atoms, 32 k-points) to 34 s (48 atoms, 18 k-points) on 16 vCPUs (Intel Xeon), summing to 6.2 min.", "UppASD, classical Heisenberg Monte Carlo temperature scan with the model's ground state and spin waves (4 spins and 18 couplings per cell, supercells of some thousands of spins): 16 s on 16 vCPUs (Intel Xeon).", "Together these used 1.7 vCPU-hours."]}}